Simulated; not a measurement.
{"formula": "Cu2ZnGeS4", "space_group": "I-4", "property": "surface energy and band edges", "of": {"face": "(1 0 1)", "terminations": ["half a plane of Cu, with S at 0.60 Å and Zn at 1.19 Å beneath it as cut", "half a plane of Cu, with S at 0.64 Å and Cu at 1.18 Å beneath it as cut"]}, "method": {"name": "r²SCAN on a slab", "program": "dft"}, "notes": ["The cut leaves half of one plane on each side, and a face that ends in a whole plane can have very different values.", "The cut breaks 9.6 Cu–S (2.28 to 2.30 Å) and 3.2 Zn–S (2.33 Å) bonds per nm², for the two new faces together.", "The slab's two sides differ, so its energy and stress are their means, and any pair of numbers is in the order of the terminations.", "The slab is bare and stoichiometric. A learned potential (PET-OMat) chose its cut.", "The remaining notes are on the crystal's structure and ground state.", "r²SCAN puts Cu's and Ag's filled d levels too high, so such a compound's gap is typically 0.6 to 1.1 eV too narrow, and can close."], "caution": "Some of these results are doubtful; see the notes after them.", "values": {"mean_surface_energy_J_per_m2": null, "ionisation_energy_eV": null, "electron_affinity_eV": null}, "structure": {"cell": {"a": 5.308, "c": 10.526}, "sites": [["Cu", "2a", 0, 0, 0], ["Cu", "2c", 0, 0.5, 0.25], ["Zn", "2b", 0, 0, 0.5], ["Ge", "2d", 0, 0.5, 0.75], ["S", "8g", 0.2423, 0.2501, 0.8729]], "relaxed_in": "r²SCAN", "starting_structure": "a calculated one from the Materials Cloud three-dimensional crystals database, as copied in the data set Massive Atomic Diversity", "slab": {"atoms": 80, "thickness_A": 23.7, "surface_cell": {"a": 6.46, "b": 9.91, "gamma": 102.3}}}, "ground_state": {"method": "r²SCAN", "program": "dft", "energy_above_hull_meV_per_atom": 0, "magnetic_order": "none"}, "notes_on_the_results": {"notes": ["As cut, the slab has an electric field inside, from a polar cut or from charge that passes between its sides, and it wasn't relaxed. Another termination of this face needn't have one. Such a field tilts a slab's levels, and makes its energy depend on its thickness. So its figures are unreliable, and none is given as a value."], "on_the_method": {"known_error": "None applies, since it gives no value."}}, "run_times": {"this_property": ["The learned potential PET-OMat, first guess at the structure, which DFT may not use (8 atoms): 9 s on 4 vCPUs (AMD EPYC).", "The learned potential PET-OMat, screening and relaxations of candidate slabs, 4 runs (at most 128 atoms): from 36 s (1 face) to 5.2 min (14 faces) on 16 vCPUs, summing to 7.4 min.", "r²SCAN single point, 20 runs: from 13 s (16 atoms, 72 k-points) to 4.4 min (80 atoms, 54 k-points, cell with vacuum) on 16 vCPUs, summing to 23 min.", "r²SCAN single point, 5 runs: from 10 s (8 atoms, 112 k-points) to 28 s (32 atoms, 4 k-points, cell with vacuum) on 4 vCPUs (AMD EPYC), summing to 73 s.", "r²SCAN relaxation in a fixed cell, 5 runs (cell with vacuum): from 20 s (24 atoms, 9 k-points, 5 steps) to 75 s (40 atoms, 36 k-points, 4 steps) on 16 vCPUs (AMD EPYC), summing to 3.4 min.", "HSE06 single point with band energies (8 atoms, 5×5×5 k-mesh, bands at 1 k-point): 24 s on 16 vCPUs (AMD EPYC).", "r²SCAN single point with band energies, 2 runs (8 atoms, bands at 1 k-point): 6 s (4×4×4 k-mesh) and 7 s (5×5×5 k-mesh) on 4 vCPUs (AMD EPYC).", "r²SCAN single point with band energies (48 atoms, 12 k-points, bands at 20 k-points, cell with vacuum): 65 s on 16 vCPUs (AMD EPYC).", "HSE06 single point, 2 runs (cell with vacuum): 8.8 min (32 atoms, 4 k-points) and 19 min (24 atoms, 16 k-points) on 16 vCPUs.", "Together these used 17 vCPU-hours.", "These runs were for 6 cuts of its faces together."]}}